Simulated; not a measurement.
{"formula": "In2AlCrO6", "space_group": "R3", "property": "spontaneous polarisation and its reversal", "method": {"name": "r²SCAN+U (U = 1 eV on Cr), by the Berry phase along a path from a relaxed non-polar structure, at 0 K", "program": "The DFT code, with our own scripts for that structure, the path, the branch and the barrier", "known_error": "In our tests on 22 ferroelectric phases, the polarisation at 0 K was typically 28% from the one measured at finite temperature and usually too high, by half or more in all five with barriers under 5 meV per atom. At worst it was 6.6 times the measured one in SrBi₂Ta₂O₉ and 3.5 times in Sn₂P₂S₆, or 1.9 and 2.3 times other published values, which we took up only after seeing those misses. No measurement tests the barrier or the field."}, "notes": ["The polarisation is the change from the reference, a non-polar structure halfway to the reversed crystal, on the one branch that the Berry phase follows over 10 points of a path from there to the crystal, which are interpolated and not relaxed. It is the charge that this route carries, and one that moves other atoms, or turns whole molecules, can give another size or the opposite sign.", "The reference was relaxed with its symmetry held, and is given with its own axes, origin and order of sites.", "The shifts of the crystal's sites run from the reference to the crystal, and are measured from the mean of the O atoms.", "The ideal field comes from the path's steepest slope of the energy against the polarisation, with the whole crystal turning over at once. Real crystals switch at far lower fields, by moving the walls between domains, if they don't break down first.", "The search went on to far references, which take a large shear, or a shift of over 1.2 Å for some atom or 0.56 Å as a root mean square.", "Of three far references that were found, DFT was given only the two that a learned potential, PET-OMat, chose after relaxing each itself. No value here is the potential's.", "References were sought only in the crystal's primitive cell. An antipolar order that needs a larger cell wasn't tried, and could lie far lower, even below the crystal.", "The remaining notes are on the crystal's structure and ground state.", "In our tests on oxides, the gap in r²SCAN with a U missed measured ones by 0.5 eV on average, and was about as often too wide as too narrow.", "r²SCAN+U can choose the wrong magnetic order, or give one to a crystal that really has none."], "caution": "Some of these results are doubtful; see the notes after them.", "structure": {"cell": {"a": 5.201, "c": 13.564}, "sites": [["In", "3a", 0, 0, 0], ["In", "3a", 0, 0, 0.5], ["Al", "3a", 0, 0, 0.2175], ["Cr", "3a", 0, 0, 0.7161], ["O", "9b", 0.0572, 0.3388, 0.2875], ["O", "9b", 0.0652, 0.7106, 0.7908]], "relaxed_in": "r²SCAN+U (U = 1 eV on Cr)", "starting_structure": "a calculated one from the Alexandria database"}, "values": {"spontaneous_polarisation_μC_per_cm2": 73.4, "switching_barrier_upper_bound_meV_per_atom": 46.0, "polar_well_depth_upper_bound_meV_per_atom": 40.5, "ideal_switching_field_upper_bound_MV_per_cm": 25.6, "its_components_along_the_axes_μC_per_cm2": {"c": 73.4}, "quanta_between_branches_μC_per_cm2": {"c": 205}, "shifts_along_the_polarisation_Å": {"In1": 0.3, "In2": 0.9, "Al": 0.16, "Cr": 0.14, "O1": -0.05, "O2": 0.05}, "reference_band_gap_eV": 1.88, "reference_energy_above_the_crystal_meV_per_atom": 40.5, "reference_structure": {"space_group": "R-3", "cell": {"a": 5.256, "c": 13.131}, "sites": [["In", "6c", 0, 0, 0.2276], ["Al", "3a", 0, 0, 0], ["Cr", "3b", 0, 0, 0.5], ["O", "18f", 0.0171, 0.4005, 0.752]]}}, "ground_state": {"method": "r²SCAN+U", "program": "dft", "energy_above_hull_meV_per_atom": 53, "magnetic_order": "ferromagnetic", "kind_of_order_is_decided_in_this_method": false}, "notes_on_the_results": {"notes": ["The path has a hump, 60% of the way from the crystal to the reference. It may be far smaller or absent on a better path, and another route could be easier. Without the hump, the barrier would be the reference's own height.", "The path has a gap at every point that was calculated.", "Another reference, in space group R32, lies 283 meV per atom above the crystal. Its unrelaxed path's barrier is 283 meV per atom. By that route the polarisation would be 132 μC/cm² along −c, since other atoms end in other places, and so more or less charge is carried across the crystal.", "A far one, in space group C2/m, lies 428 meV per atom above the crystal. It gives no polarisation, since it came out with no gap, or one under 0.15 eV, which in a magnet may be a failing of the calculation.", "The remaining notes are on the crystal's structure and ground state.", "The magnetic order is undecided, since the lowest states are too close to rank with confidence.", "The gap depends on the order: in r²SCAN+U and on the same k-points, another state, with opposed spins and no net moment, has a gap that is 0.16 eV wider."]}, "run_times": {"this_property": ["r²SCAN+U relaxation, 7 runs (10 atoms, spin-polarised): from 11 s (98 k-points, 8 steps) to 66 s (392 k-points, 9 steps) on 16 vCPUs (AMD EPYC), summing to 4.3 min.", "r²SCAN+U relaxation, 2 runs (10 atoms, 108 k-points, spin-polarised): 14 s (2 steps) and 19 s (7 steps) on 4 vCPUs (AMD EPYC).", "r²SCAN+U single point, 2 runs (10 atoms, 7×7×7 k-mesh, spin-polarised): 17 to 26 s each on 4 vCPUs (AMD EPYC).", "r²SCAN+U single point with band energies, 2 runs (10 atoms, 7×7×7 k-mesh, spin-polarised): 10 s (bands at 92 k-points) and 11 s (bands at 67 k-points) on 16 vCPUs (AMD EPYC).", "r²SCAN+U single point with band energies, 2 runs (10 atoms, 7×7×7 k-mesh, bands at 10 k-points, spin-polarised): 21 to 27 s each on 4 vCPUs (AMD EPYC).", "r²SCAN+U single point with Berry-phase polarisation, 22 runs (10 atoms, 7×7×7 k-mesh, spin-polarised): 20 to 37 s each on 4 vCPUs (AMD EPYC), summing to 11 min.", "The learned potential PET-OMat, screening of polarisation-switching paths (10 atoms, 3 paths): 11 s on 4 vCPUs (Intel Xeon).", "Together these used 2.1 vCPU-hours."]}}